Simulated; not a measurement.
{"material": "amorphous Fe₇₂B₁₉Ta₉", "nominal_atomic_percent": {"B": 19.0, "Fe": 72.0, "Ta": 9.0}, "how_its_cells_were_made": "The learned potential PET-OMat-S 1.0 cooled 4 melts of about 100 atoms (starting temperature 3700 to 4000 K) at 100 to 110 K/ps, with its pressure corrected to DFT's, to 45% of their starting temperature, and then to 300 K in a few ps. VASP, in r²SCAN at one k-point, with collinear spin from a ferromagnetic start, then relaxed each glass's atoms and volume at 0 K. So fast a quench leaves more disorder than a real glass has, and the composition may really crystallise or unmix.", "cell": "Number 1 of 4. One cell's values scatter about the glass's.", "atoms_in_the_cell": {"B": 19, "Fe": 72, "Ta": 9}, "structure": {"method": "A learned potential's quench, relaxed in r²SCAN by VASP.", "cubic_cell_side_angstrom": 10.357, "positions_angstrom": {"B": [[4.22, 0.95, 6.88], [1.01, 10.2, 1.06], [0.88, 0.12, 6.95], [8.64, 4.51, 9.86], [8.88, 5.5, 5.3], [9.85, 6.92, 1.43], [8.0, 8.64, 6.23], [3.67, 3.31, 3.83], [0.07, 4.64, 9.84], [4.4, 8.67, 9.4], [0.32, 3.87, 3.27], [4.51, 6.61, 3.54], [0.67, 7.86, 4.09], [6.39, 0.51, 4.16], [2.89, 4.63, 0.96], [1.01, 7.51, 9.8], [6.13, 8.58, 6.67], [6.0, 3.43, 0.96], [1.14, 1.38, 1.93]], "Fe": [[0.96, 3.33, 1.33], [7.22, 5.87, 8.84], [3.62, 6.43, 1.73], [9.49, 4.76, 1.44], [9.88, 8.98, 0.04], [10.26, 1.22, 5.38], [4.05, 0.34, 10.15], [7.08, 5.2, 0.88], [5.96, 1.58, 0.17], [0.05, 5.9, 3.43], [0.28, 0.48, 8.93], [2.59, 0.58, 7.99], [6.68, 8.6, 4.44], [9.6, 2.07, 3.02], [4.77, 7.37, 5.52], [2.44, 6.63, 4.03], [7.09, 0.09, 6.38], [5.7, 3.24, 4.7], [9.47, 8.51, 2.73], [5.26, 0.09, 2.2], [9.34, 7.41, 7.4], [5.57, 7.06, 10.32], [8.13, 6.56, 2.67], [9.47, 6.54, 9.72], [1.13, 8.43, 7.81], [8.54, 10.07, 4.49], [4.86, 9.92, 5.46], [8.22, 4.06, 3.41], [8.76, 2.11, 7.2], [4.05, 2.4, 8.65], [4.27, 1.31, 3.96], [3.06, 6.95, 9.55], [1.92, 1.47, 10.25], [7.24, 6.69, 6.52], [7.56, 4.04, 6.09], [3.89, 8.74, 3.51], [9.78, 1.05, 0.82], [2.88, 6.56, 6.74], [9.85, 3.6, 5.19], [3.58, 2.67, 5.96], [6.44, 2.29, 2.68], [2.81, 0.12, 2.15], [3.04, 4.44, 7.59], [5.06, 4.65, 2.47], [4.02, 8.61, 1.04], [1.75, 4.35, 5.27], [7.86, 7.82, 0.6], [7.83, 1.98, 4.86], [2.31, 4.56, 2.89], [0.56, 6.5, 5.84], [5.18, 7.18, 8.0], [2.03, 3.82, 9.61], [1.8, 2.26, 3.75], [5.95, 7.62, 2.27], [5.44, 10.22, 8.18], [9.83, 2.74, 9.43], [7.06, 3.39, 8.97], [2.37, 8.51, 5.36], [6.06, 2.11, 6.98], [1.25, 5.83, 0.68], [9.21, 9.92, 7.36], [0.64, 10.22, 3.38], [7.42, 8.44, 8.5], [8.87, 7.46, 4.76], [6.16, 9.43, 0.13], [3.59, 8.89, 7.5], [2.4, 0.49, 5.51], [4.0, 5.04, 4.87], [0.08, 9.12, 5.56], [8.09, 2.77, 0.89], [2.17, 9.27, 9.93], [1.16, 5.9, 8.37]], "Ta": [[9.37, 4.75, 7.61], [7.79, 0.05, 2.0], [7.9, 0.68, 9.24], [1.17, 2.56, 7.35], [5.36, 4.73, 7.01], [4.71, 4.69, 9.87], [1.58, 8.03, 1.88], [6.51, 5.74, 4.36], [3.77, 2.53, 1.46]]}}, "density": {"method": "The volume that VASP's r²SCAN gave after the learned potential's quench.", "known_error": "Against 31 measured amorphous metals it was 3% high on average, and its root-mean-square error in a change was 9%.", "g_per_cm3": 8.75}}